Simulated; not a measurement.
{"formula": "Cu2Pt3O8", "space_group": "P-1", "property": "relaxed structure and formation energy", "method": {"name": "r²SCAN", "program": "our DFT code", "known_error": "On oxides and halides in our tests, it missed measured formation enthalpies by 0.07 eV per atom and volumes by 1% on average. Its competing phases and elements may have used any of our builds. Put on one zero, their energies agreed within 0.13 meV per atom in nine of ten, but about one magnetic run in fifty ended in another state."}, "notes": ["A learned potential took the relaxation's first steps, and DFT finished it. No distortion of lower symmetry was looked for, except any that an order of spins or orbitals brings, so the crystal may be unstable against one.", "The values with spin–orbit coupling rest on a further run, with no atom moved and the spins started along c. All the others leave it out. In our tests on six compounds, our DFT code and VASP differed by 0.01 eV per atom on average in the coupling's effect on the formation energy.", "The hull is built from a list of measured and predicted phases of these elements, in the same method. Most of those were relaxed by a learned potential and then loosely by DFT, which in a few left the potential's cell as it was.", "In our tests the cohesive energies of 22 transition metals missed by 0.4 eV per atom on average, and a compound carries its elements' errors in proportion.", "A label such as Pt1 counts that element's sites, in the structure's order.", "The formation energy is relative to fcc Cu, fcc Pt and O₂ molecules.", "Our list of phases has no other structure of this formula, so none was compared.", "r²SCAN binds monovalent Cu in oxides too weakly against divalent Cu and the metal, by about 0.1 eV for each Cu atom in our test against measurement. So it makes Cu₂O unstable against CuO and Cu, though the real one is stable.", "r²SCAN can choose the wrong magnetic order, or give one to a crystal that really has none."], "caution": "Some of these results are doubtful; see the notes after them.", "structure": {"cell": {"a": 5.244, "b": 5.286, "c": 5.947, "alpha": 85.29, "beta": 66.23, "gamma": 82.05}, "sites": [["Cu", "2i", 0.2956, 0.0634, 0.3257], ["Pt", "1a", 0, 0, 0], ["Pt", "2i", 0.2489, 0.4945, 0.7444], ["O", "2i", 0.0813, 0.8477, 0.6706], ["O", "2i", 0.13, 0.6414, 0.0825], ["O", "2i", 0.3701, 0.3867, 0.4011], ["O", "2i", 0.3723, 0.1439, 0.8471]], "relaxed_in": "r²SCAN", "before_relaxation": {"source": "a calculated one from the Alexandria database", "space_group": "C2/m", "cell": {"a": 9.474, "b": 6.13, "c": 5.377, "beta": 99.61}, "sites": [["Cu", "4i", 0.3085, 0, 0.9373], ["Pt", "2a", 0, 0, 0], ["Pt", "4h", 0, 0.2529, 0.5], ["O", "4i", 0.1059, 0, 0.3615], ["O", "4i", 0.3887, 0, 0.6187], ["O", "8j", 0.1224, 0.2304, 0.8537]]}}, "values": {"formation_energy_eV_per_atom": -0.596, "energy_above_hull_meV_per_atom": 74, "cohesive_energy_eV_per_atom": 4.25, "band_gap_eV": 0.55, "gap_is_direct": false, "least_direct_gap_eV": 0.6, "density_g_per_cm3": 9.34, "volume_Å3_per_atom": 11.49, "magnetic_order": "antiferromagnetic", "kind_of_order_is_decided_in_this_method": true, "net_moment_μB_per_formula_unit": 0.0, "formation_energy_with_spin_orbit_eV_per_atom": -0.616, "band_gap_with_spin_orbit_eV": 0.53, "dimensions_of_bonding": 3, "is_polar": false, "nearest_neighbours_Å": {"Cu–O": 1.87, "Pt–O": 1.99}, "neighbours": {"Cu": "4 O (3 at 1.87 to 1.96 and 1 at 2.21 Å) [CuO₄, with angles of 85 to 139°; 1 more O at 2.71 Å]", "Pt1 and Pt2": "6 O at 1.99 to 2.04 Å [PtO₆ octahedron, angles 80 to 103°]", "O1": "2 Cu at 1.96 and 2.21 Å and 2 Pt at 2.04 Å", "O2": "3 Pt (1 at 2.01 and 2 at 2.04 Å)", "O3 and O4": "1 Cu at 1.87 to 1.93 Å and 2 Pt at 1.99 to 2.02 Å"}, "shortest_distances_of_other_pairs_Å": {"Cu–Pt": 2.99, "Pt–Pt": 3.04, "Cu–Cu": 3.09}, "lowest_mixture_of_other_formulas": [{"formula": "PtO2", "space_group": "Pnnm", "share_of_atoms": 0.692, "formation_energy_eV_per_atom": -0.625, "structure_is_from": "the Materials Project"}, {"formula": "CuO", "space_group": "C2/c", "share_of_atoms": 0.308, "formation_energy_eV_per_atom": -0.771, "structure_is_from": "the Materials Project"}], "energy_above_that_mixture_meV_per_atom": 74}, "notes_on_the_results": {"notes": ["The crystal's relaxation began in space group C2/m with 13 atoms in the primitive cell, and didn't keep that symmetry.", "Through its 4 O, Cu shares an edge with 1 Cu, and corners with 8 Pt. Through its 6 O, Pt1 shares edges with 4 Pt, and corners with 6 Cu. Through its 6 O, Pt2 shares edges with 4 Pt, and corners with 5 Cu.", "Against the structure on which the magnetic orders were first compared, the lowest one's relaxation strains the crystal by up to 8.7% and shifts atoms by up to 0.23 Å.", "The band gap is indirect, from a point near k = (0.3, 0.01, 0.5) to a point near k = (0.1, 0.1, −0.27). The least direct gap lies at a point near k = (0.24, 0.05, 0.49). Here k is in the reciprocal axes of the conventional cell.", "Without a U, the gap in r²SCAN of a compound with moments on an open d shell can be several times too narrow."]}, "run_times": {"relaxation_and_ground_state": ["The learned potential PET-MAD, first guess at the structure, which DFT may not use (13 atoms): 16 s on 4 vCPUs (AMD EPYC).", "Our DFT code, r²SCAN single point, 9 runs (13 atoms): from 11 s (144 k-points, light settings) to 30 s (144 k-points, spin-polarised, light settings) on 4 vCPUs (Intel Xeon), summing to 3.1 min.", "Our DFT code, r²SCAN single point, 17 runs (spin-polarised): from 8 s (13 atoms, 192 k-points, light settings) to 81 s (26 atoms, 320 k-points) on 16 vCPUs, summing to 6.8 min.", "Our DFT code, r²SCAN relaxation, 5 runs (spin-polarised): from 16 s (26 atoms, 72 k-points, 2 steps) to 2.0 min (26 atoms, 147 k-points, 12 steps) on 16 vCPUs, summing to 5.9 min.", "Our DFT code, r²SCAN single point with band energies, 4 runs (13 atoms, spin-polarised): from 17 s (80 k-points, bands at 15 k-points) to 2.1 min (252 k-points, bands at 436 k-points) on 16 vCPUs (Intel Xeon), summing to 3.7 min.", "Our DFT code, r²SCAN+SOC single point with band energies (13 atoms, 80 k-points, bands at 15 k-points): 30 s on 16 vCPUs (AMD EPYC).", "Together these used 4.7 vCPU-hours."]}}